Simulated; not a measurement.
{"formula": "Sc4As2SeS", "space_group": "P2/m", "property": "optical response and colour of a metal", "method": {"name": "r²SCAN", "program": "dft", "known_error": "In our tests on 21 metals, its reflectance near 633 nm missed the measured one by 4 percentage points in the median, but by 19 to 28 in copper, TiN and AuAl₂, and in an earlier test by 38 in VN."}, "notes": ["The spectrum is that of independent particles, without local fields or spin–orbit coupling. The free electrons' damping isn't calculated, but taken as 0.1 eV. The transitions between bands are smeared by 0.1 eV, and their lifetimes, which would smooth peaks and dips, are left out.", "A reflectance is a flat surface's at normal incidence, and the colour is that of its mirror reflection in daylight. They and ε are means over polarisations. The film is free-standing and has that mean ε, and the sunlight is AM1.5G. The sphere is far smaller than the wavelength, and a value for a range is a mean over photon energy.", "The lowest plasmon is taken as the first energy at which ε₁ rises through zero with an ε₂ under 2, or under 5 if that zero is sharp. The strongest peak of energy loss can lie far higher."], "values": {"unscreened_plasma_energy_of_free_electrons_eV": 4.67, "least_unscreened_plasma_energy_over_polarisations_eV": 4.55, "polarisation_of_plasmon_and_onset": "none, as they are those of the mean ε", "lowest_plasmon_eV": 1.42, "interband_onset_eV": null, "width_of_clear_window_above_plasmon_eV": 0.0, "reflectance_percent": {"450 nm": 33, "550 nm": 28, "633 nm": 25, "650 nm": 25}, "permittivity_at_633_nm": {"ε1": 5.7, "ε2": 5.1}, "interband_ε2": {"0.5 eV": 4.1, "0.75 eV": 2.6, "1 eV": 1.5, "1.25 eV": 1.2, "1.5 eV": 2.2, "2 eV": 5.0, "3 eV": 7.7, "5 eV": 8.5}, "colour_CIELAB": {"L*": 60, "a*": -1, "b*": -6, "C*": 6}, "sunlight_absorbed_by_an_opaque_piece_percent": 57, "daylight_through_a_10_nm_film_percent": 53, "width_of_hyperbolic_range_eV": 0.0, "absorption_of_a_small_sphere_in_water_um2_per_um3": {"400 to 700 nm": 13, "700 to 1350 nm": 18}, "mean_interband_ε2_from_800_to_2500_nm": 2.1}, "structure": {"cell": {"a": 6.629, "b": 3.825, "c": 6.632, "beta": 109.41}, "sites": [["Sc", "2m", 0.2414, 0, 0.7415], ["Sc", "2n", 0.2456, 0.5, 0.2539], ["As", "1a", 0, 0, 0], ["As", "1f", 0, 0.5, 0.5], ["Se", "1e", 0.5, 0.5, 0], ["S", "1g", 0.5, 0, 0.5]], "relaxed_in": "r²SCAN", "starting_structure": "a calculated one from the Alexandria database"}, "ground_state": {"method": "r²SCAN", "program": "dft", "energy_above_hull_meV_per_atom": 15, "magnetic_order": "none"}, "notes_on_the_results": {"notes": ["The free electrons' plasma energy is 4.67 eV (4.8 along c, 4.7 along b and 4.5 perpendicular to the bc plane). With the transitions between bands, the lowest plasmon lies at 1.42 eV, where the mean ε₁ rises through zero and ε₂, with the free electrons' part, is 2.5. With such a loss a zero counts only if its width is under a fifth of its energy, and this one's width is 0.25 eV, which depends on the assumed damping.", "Up to 8 eV, the mean ε₂ of the transitions between bands has a local peak of 8.9 at 5.2 eV. It is already over 1 at 0.3 eV, the lowest energy that is looked at, so no onset is given. It is over 1 at the plasmon, so no clear window, in which it would stay under 1, opens there.", "Between 0.5 and 5 eV, a small sphere of it in water absorbs with its most prominent peak at 1.28 eV, where its cross-section for each volume is 62 μm² per μm³ and ε is −3.5 + 2.0i for the polarisation that absorbs most. The sphere's plasmon needs ε₁ near −3.5 and a small ε₂.", "From 5.64 eV to 7.27 eV, ε₁ is negative for one polarisation and positive for another, and that is the widest of several such stretches. But to count as hyperbolic it has to be larger in size than ε₂ in both, and no such range is 0.05 eV wide. Within that stretch it comes nearest at 6.00 eV, where ε is −0.65 + 7.2i along c and 1.0 + 7.1i perpendicular to the bc plane."]}, "run_times": {"this_property": ["r²SCAN single point with independent-particle optics (8 atoms, 384 k-points, 192-point k-mesh for the optics, 115 bands, k·p interpolation between the k-points): 77 s on 4 vCPUs (AMD EPYC)."]}}